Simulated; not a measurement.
{"formula": "SrAu2F8", "space_group": "I422", "property": "Raman spectrum", "method": {"name": "harmonic modes at Γ, from force constants, Born charges and Raman tensors by perturbation theory in r²SCAN, with Placzek's formula for a powder's areas at 532 nm and 300 K, off resonance", "program": "The DFT code, with our own scripts for the modes, their symmetries and their areas", "known_error": "In our tests on 40 insulators, half of 110 measured Raman lines were met within 1.4%, and nine in ten within 7%; the line of largest area was the one that is measured strongest in 8 of 10 crystals (whose spectra we took from memory), and no efficiency was set against a measured one."}, "notes": ["Strongest means of largest area. Widths aren't calculated, and a narrow line may stand taller.", "Only a few kinds of bond are examined in naming a mode's motion, so it may also stretch others.", "Stability away from Γ wasn't calculated.", "The values leave out spin–orbit coupling.", "The remaining notes are on the crystal's structure and ground state.", "In our tests on compounds of Rh, Ir, Pd, Pt or Au with oxygen or a halogen, the gap in r²SCAN was typically 30 to 50% narrower than HSE06's, which may itself be too wide."], "caution": "Some of these results are doubtful; see the notes after them.", "structure": {"cell": {"a": 5.729, "c": 11.086}, "sites": [["Sr", "2a", 0, 0, 0], ["Au", "4d", 0, 0.5, 0.25], ["F", "16k", 0.164, 0.3244, 0.8726]], "relaxed_in": "r²SCAN", "starting_structure": "a calculated one, made by putting other elements into a structure from the Materials Project or the Crystallography Open Database and relaxing it with the learned potential PET-OMat"}, "values": {"lines_allowed_by_symmetry": 18, "strongest_line_cm-1": 579, "strongest_line_percent_of_area": 41, "strongest_line_efficiency_1e-9_per_cm_per_sr": 150, "total_efficiency_1e-9_per_cm_per_sr": 360, "lines": [{"frequency_cm-1": 45, "symmetry": "B1", "area_percent_of_strongest": null, "kinetic_energy_and_motion": "Au 66%, F 34%; shifts AuF₄ groups"}, {"frequency_cm-1": 79, "symmetry": "E", "area_percent_of_strongest": 1, "kinetic_energy_and_motion": "F 51%, Au 39%"}, {"frequency_cm-1": 82, "symmetry": "E", "area_percent_of_strongest": 2, "kinetic_energy_and_motion": "F 64%, Au 36%"}, {"frequency_cm-1": 135, "symmetry": "E", "area_percent_of_strongest": 3, "kinetic_energy_and_motion": "Sr 62%, Au 25%"}, {"frequency_cm-1": 140, "symmetry": "B1", "area_percent_of_strongest": 24, "kinetic_energy_and_motion": "F 91%; turns AuF₄ groups"}, {"frequency_cm-1": 160, "symmetry": "E", "area_percent_of_strongest": 22, "kinetic_energy_and_motion": "F 92%; turns AuF₄ groups"}, {"frequency_cm-1": 204, "symmetry": "B2", "area_percent_of_strongest": 7, "kinetic_energy_and_motion": "F 100%; bends AuF₄ groups"}, {"frequency_cm-1": 217, "symmetry": "A1", "area_percent_of_strongest": 25, "kinetic_energy_and_motion": "F 100%; bends AuF₄ groups"}, {"frequency_cm-1": 234, "symmetry": "B2", "area_percent_of_strongest": 8, "kinetic_energy_and_motion": "F 100%; bends AuF₄ groups"}, {"frequency_cm-1": 249, "symmetry": "E", "area_percent_of_strongest": 1, "kinetic_energy_and_motion": "F 88%; bends AuF₄ groups"}, {"frequency_cm-1": 259, "symmetry": "B1", "area_percent_of_strongest": "<1", "kinetic_energy_and_motion": "F 92%; bends AuF₄ groups"}, {"frequency_cm-1": 266, "symmetry": "E", "area_percent_of_strongest": "<1", "kinetic_energy_and_motion": "F 85%; bends AuF₄ groups"}, {"frequency_cm-1": 269, "symmetry": "A1", "area_percent_of_strongest": 3, "kinetic_energy_and_motion": "F 100%; bends AuF₄ groups"}, {"frequency_cm-1": 548, "symmetry": "E", "area_percent_of_strongest": 28, "kinetic_energy_and_motion": "F 100%; stretches Au–F antisymmetrically"}, {"frequency_cm-1": 572, "symmetry": "B1", "area_percent_of_strongest": "<1", "kinetic_energy_and_motion": "F 83%, Au 17%; stretches Au–F antisymmetrically"}, {"frequency_cm-1": 576, "symmetry": "E", "area_percent_of_strongest": "<1", "kinetic_energy_and_motion": "F 83%, Au 17%; stretches Au–F antisymmetrically"}, {"frequency_cm-1": 579, "symmetry": "A1", "area_percent_of_strongest": 100, "kinetic_energy_and_motion": "F 100%; stretches Au–F symmetrically"}, {"frequency_cm-1": 582, "symmetry": "B2", "area_percent_of_strongest": 14, "kinetic_energy_and_motion": "F 100%; stretches Au–F symmetrically"}], "optical_modes_by_where_symmetry_allows_them": {"Raman": "3A1 + 4B1 + 3B2", "infrared": "4A2", "Raman and infrared": "8E"}, "mean_electronic_permittivity": 2.41}, "ground_state": {"method": "r²SCAN", "program": "dft", "energy_above_hull_meV_per_atom": 7, "magnetic_order": "none"}, "notes_on_the_results": {"notes": ["Its lines under 50 cm⁻¹ aren't counted among the strongest, in the shares or in the efficiencies. They lie close to the laser's own line, and their areas go nearly as the inverse square of an unsure frequency. As calculated, and in percent of the strongest line above 50 cm⁻¹, the area is 4 at 45 cm⁻¹.", "In the vibration at 579 cm⁻¹, with the largest move of an atom taken as 0.1 Å, the first-order changes of length include +0.10 Å for Au–F (1.93 Å long) and −0.07 Å for Sr–F (2.52 Å long).", "With a least direct gap of only 2.75 eV in r²SCAN, the Raman strengths are rough, and in our test a gap of 1.2 eV gave ZnO the wrong strongest line. They grow fast as a gap narrows, so any error in the gap shows in them, and a laser of 2.33 eV that is near the real gap, or above it, gives other strengths, by resonance.", "Polar modes are given at their transverse frequencies, with only the Raman area that is scattered within about 15 cm⁻¹ of those. Their longitudinal and oblique waves scatter at other frequencies, up to 633 cm⁻¹, and are left out of the lines, the total and the shares.", "The remaining notes are on the crystal's structure and ground state.", "The crystal lies 7 meV per atom above another structure of this formula, one built by analogy with a form of BaAu₂F₈, in space group I-4."]}, "run_times": {"this_property": ["r²SCAN DFPT Γ-point phonons, permittivity and Born charges with their ground state (11 atoms, 75 k-points, further k-points of its own for the field's response): 22 s on 16 vCPUs (AMD EPYC).", "r²SCAN DFPT Raman tensors and χ⁽²⁾ with their ground state (11 atoms, 4×4×4 k-mesh, further k-points of its own for the field's response): 31 s on 16 vCPUs (AMD EPYC).", "Together these used 14 vCPU-minutes."]}}